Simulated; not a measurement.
{"formula": "C11H14ClNO2", "space_group": "P2_1", "property": "electric field gradients and quadrupole couplings", "method": {"name": "r²SCAN+rVV10", "program": "dft", "known_error": "In our tests on 74 crystals, 83 quadrupole couplings of various elements lay typically 10% from the measured ones, and within 25% four times in five, though small ones can be far off."}, "notes": ["The gradients are for atoms at rest. Vzz is the tensor's principal value of largest size. A coupling is the size of eQVzz/h, for the isotope's tabulated quadrupole moment Q (Stone, IAEA, INDC(NDS)-0833, 2021). A site's number counts its element's sites in the structure's order.", "Our tests had no ²H, and no ¹⁴N in a molecule. Where water or a CH₃, NH₃ or NH₄ group turns, a measured coupling is an average, and can be far smaller.", "The remaining notes are on the crystal's structure and ground state.", "In a crystal of molecules, the gap in r²SCAN+rVV10 was typically 35 to 45% narrower than by G₀W₀ in our tests."], "caution": "Some of these results are doubtful; see the notes after them.", "structure": {"cell": {"a": 10.628, "b": 4.684, "c": 11.381, "beta": 109.92}, "sites": [["C", "2a", 0.0063, 0, 0.3238], ["C", "2a", 0.1068, 0.3619, 0.7788], ["C", "2a", 0.133, 0.4396, 0.9031], ["C", "2a", 0.1354, 0.8248, 0.3536], ["C", "2a", 0.1788, 0.7757, 0.2402], ["C", "2a", 0.1832, 0.1458, 0.752], ["C", "2a", 0.2324, 0.3041, 0.9993], ["C", "2a", 0.2492, 0.9748, 0.4531], ["C", "2a", 0.2826, 0.0069, 0.847], ["C", "2a", 0.3059, 0.0879, 0.9699], ["C", "2a", 0.4565, 0.9202, 0.6272], ["H", "2a", -0.0035, 0.2115, 0.4729], ["H", "2a", 0.0242, 0.2139, 0.2937], ["H", "2a", 0.0762, 0.6112, 0.9255], ["H", "2a", 0.1036, 0.6522, 0.1687], ["H", "2a", 0.1191, 0.6172, 0.3897], ["H", "2a", 0.1658, 0.0846, 0.6559], ["H", "2a", 0.1933, 0.9782, 0.1989], ["H", "2a", 0.2546, 0.3693, 0.0954], ["H", "2a", 0.2729, 0.6579, 0.2681], ["H", "2a", 0.3182, 0.5916, 0.5314], ["H", "2a", 0.3411, 0.837, 0.8266], ["H", "2a", 0.4348, 0.1003, 0.6781], ["H", "2a", 0.476, 0.4927, 0.4207], ["H", "2a", 0.4938, 0.2537, 0.3066], ["O", "2a", 0.0282, 0.5222, 0.5654], ["O", "2a", 0.265, 0.2364, 0.4506], ["N", "2a", 0.3337, 0.8064, 0.5392], ["Cl", "2a", 0.4317, 0.9183, 0.089]], "relaxed_in": "r²SCAN+rVV10", "starting_structure": "a measured one from the Crystallography Open Database"}, "values": {"sites": {"C1": {"Vzz_1e21_V_per_m2": 3.56, "asymmetry": 0.21}, "C2": {"Vzz_1e21_V_per_m2": 2.64, "asymmetry": 0.28}, "C3": {"Vzz_1e21_V_per_m2": 2.63, "asymmetry": 0.17}, "C4": {"Vzz_1e21_V_per_m2": -0.87, "asymmetry": 0.5}, "C5": {"Vzz_1e21_V_per_m2": 0.88, "asymmetry": 0.14}, "C6": {"Vzz_1e21_V_per_m2": 2.87, "asymmetry": 0.04}, "C7": {"Vzz_1e21_V_per_m2": 2.46, "asymmetry": 0.21}, "C8": {"Vzz_1e21_V_per_m2": 3.67, "asymmetry": 0.44}, "C9": {"Vzz_1e21_V_per_m2": 2.6, "asymmetry": 0.22}, "C10": {"Vzz_1e21_V_per_m2": -3.55, "asymmetry": 0.76}, "C11": {"Vzz_1e21_V_per_m2": 3.02, "asymmetry": 0.04}, "H1": {"Vzz_1e21_V_per_m2": 3.24, "asymmetry": 0.18, "isotope": "2H", "quadrupole_coupling_size_MHz": 0.224, "highest_NQR_line_MHz": 0.178}, "H2": {"Vzz_1e21_V_per_m2": 2.62, "asymmetry": 0.09, "isotope": "2H", "quadrupole_coupling_size_MHz": 0.181, "highest_NQR_line_MHz": 0.14}, "H3": {"Vzz_1e21_V_per_m2": 2.86, "asymmetry": 0.07, "isotope": "2H", "quadrupole_coupling_size_MHz": 0.197, "highest_NQR_line_MHz": 0.152}, "H4": {"Vzz_1e21_V_per_m2": 2.81, "asymmetry": 0.03, "isotope": "2H", "quadrupole_coupling_size_MHz": 0.194, "highest_NQR_line_MHz": 0.147}, "H5": {"Vzz_1e21_V_per_m2": 2.64, "asymmetry": 0.04, "isotope": "2H", "quadrupole_coupling_size_MHz": 0.182, "highest_NQR_line_MHz": 0.138}, "H6": {"Vzz_1e21_V_per_m2": 2.86, "asymmetry": 0.06, "isotope": "2H", "quadrupole_coupling_size_MHz": 0.198, "highest_NQR_line_MHz": 0.152}, "H7": {"Vzz_1e21_V_per_m2": 2.8, "asymmetry": 0.02, "isotope": "2H", "quadrupole_coupling_size_MHz": 0.194, "highest_NQR_line_MHz": 0.146}, "H8": {"Vzz_1e21_V_per_m2": 2.92, "asymmetry": 0.07, "isotope": "2H", "quadrupole_coupling_size_MHz": 0.201, "highest_NQR_line_MHz": 0.155}, "H9": {"Vzz_1e21_V_per_m2": 2.82, "asymmetry": 0.04, "isotope": "2H", "quadrupole_coupling_size_MHz": 0.195, "highest_NQR_line_MHz": 0.148}, "H10": {"Vzz_1e21_V_per_m2": 3.14, "asymmetry": 0.21, "isotope": "2H", "quadrupole_coupling_size_MHz": 0.217, "highest_NQR_line_MHz": 0.174}, "H11": {"Vzz_1e21_V_per_m2": 2.87, "asymmetry": 0.06, "isotope": "2H", "quadrupole_coupling_size_MHz": 0.198, "highest_NQR_line_MHz": 0.152}, "H12": {"Vzz_1e21_V_per_m2": 2.77, "asymmetry": 0.07, "isotope": "2H", "quadrupole_coupling_size_MHz": 0.191, "highest_NQR_line_MHz": 0.147}, "H13": {"Vzz_1e21_V_per_m2": 2.72, "asymmetry": 0.09, "isotope": "2H", "quadrupole_coupling_size_MHz": 0.188, "highest_NQR_line_MHz": 0.145}, "H14": {"Vzz_1e21_V_per_m2": 2.78, "asymmetry": 0.08, "isotope": "2H", "quadrupole_coupling_size_MHz": 0.192, "highest_NQR_line_MHz": 0.148}, "O1": {"Vzz_1e21_V_per_m2": -16.2, "asymmetry": 0.93, "isotope": "17O", "quadrupole_coupling_size_MHz": 10.1, "highest_NQR_line_MHz": 2.69}, "O2": {"Vzz_1e21_V_per_m2": -14.0, "asymmetry": 0.37, "isotope": "17O", "quadrupole_coupling_size_MHz": 8.67, "highest_NQR_line_MHz": 2.53}, "N": {"Vzz_1e21_V_per_m2": -7.15, "asymmetry": 0.37, "isotope": "14N", "quadrupole_coupling_size_MHz": 3.53, "highest_NQR_line_MHz": 2.98}, "Cl": {"Vzz_1e21_V_per_m2": 34.7, "asymmetry": 0.12, "Vzz_axis": "towards a neighbouring C", "isotope": "35Cl", "quadrupole_coupling_size_MHz": 68.5, "highest_NQR_line_MHz": 34.3}}}, "ground_state": {"method": "r²SCAN+rVV10", "program": "dft", "energy_above_hull_meV_per_atom": 189, "magnetic_order": "none"}, "notes_on_the_results": {"notes": ["Among the atoms of Cl, Vzz lies along 2 different directions.", "By Löwdin's projections, Cl's p orbital along the axis of Vzz holds 1.28 electrons, and the two across it 1.94 each on average. These counts move charge from anions to cations, so they compare only between sites with like neighbours, and to about 0.03 electron. In our tests such counts followed large changes of a gradient, but not always those of about 10%.", "Where the asymmetry is near 1, Vzz's sign and axis say little."]}, "run_times": {"this_property": ["r²SCAN+rVV10 single point with electric field gradients (58 atoms, 72 k-points): 25 s on 16 vCPUs (AMD EPYC).", "r²SCAN+rVV10 single point (58 atoms, 72 k-points): 43 s on 16 vCPUs (AMD EPYC).", "Together these used 18 vCPU-minutes."]}}